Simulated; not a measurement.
{"property": "migration barrier of a dopant or an impurity", "host": "TaN", "host_structure": "WC-type", "guest": "Co", "defect": "Co on a site of Ta, paired with a vacancy of Ta", "definition": "The highest point of the lowest path that was found on which the guest can travel without end in at least one direction, counted from the defect's lowest form (a form is a relaxed local minimum). As for diffusion in equilibrium, the path needn't pass through that form, though a guest that starts there has to get out of it first. Only paths on which the vacancy stays within 4.2 Å of the guest's site count, so the path has any way that the vacancy needs round the guest as well as their exchange. At most one host atom may be on a site of another element, and it has to stay near the guest. It leaves out the energy to form the vacancy.", "method": "Plane-wave PAW DFT in our DFT code, on the host's r²SCAN lattice, with the supercell fixed and all atoms free. Forms were relaxed from many starts and joined by climbing-image elastic bands, in r²SCAN at 420 eV, in 96 sites with 2×2×2 k-points. In all it took 19 relaxations and 25 bands in r²SCAN. r²SCAN's barrier is from single points on the deciding structures, at 520 eV with 5×5×4 k-points. The moments were free, from one start in which none was reversed. There is no zero-point, thermal, spin–orbit or added dispersion term.", "known_errors": "r²SCAN missed 10 measured activation energies of solutes in Cu and Al by 0.23 eV on average (at worst 0.56 too low). No other host was checked. The search can miss a lower form or path. A second one, with other random starts and twice the effort, moved 3 of 97 barriers by over 0.1 eV. VASP, on the same structures, came within 0.02 eV of 18 r²SCAN barriers of closed-shell defects in hosts with a gap, on average, and 0.11 at worst.", "migration_barrier_eV": {"r2SCAN": 2.8}, "r2SCAN_barrier_is_for_travel": "within the (0 0 1) plane", "highest_hop_in_which_the_guest_moves": {"top_over_the_lowest_form_eV": {"r2SCAN": 1.49}, "top_over_its_own_lower_end_in_r2SCAN_as_relaxed_eV": 1.5}, "directions": {"about": "These are r²SCAN's as relaxed, and those by extent count from form A. Directions and planes are in the conventional cell, and stand for their equivalents, which together may span more dimensions than one path does. All but the lowest had a lighter search, and so are upper bounds.", "r2SCAN_barriers_by_extent_of_travel_eV": {"within the (0 0 1) plane": 2.83, "in all three dimensions": 4.28}}, "path": {"about": "Structures and energies here are r²SCAN's as relaxed, before the final single points, and energies count from form A. A letter stands for all of a form's copies by symmetry, and a hop may be taken either way. Up to five of the lowest forms are listed, with those on the path. Other atoms than those named may lie well off their sites.", "forms": {"A": {"r2SCAN_energy_eV": 0.0, "is": "Co on a site of Ta, with a site of Ta empty 2.9 Å from its own. Nearest to the guest are 6 N at 2.25 to 2.29 Å and 1 Ta at 2.79 Å."}, "B": {"r2SCAN_energy_eV": 0.07, "is": "Co between the sites, which leaves two sites empty, 2.9 Å apart. Nearest to the guest are 3 N at 1.88 to 1.89 Å."}, "C": {"r2SCAN_energy_eV": 0.46, "is": "Co 0.8 Å from a site of Ta, with a site of Ta empty 2.9 Å from its own. Nearest to the guest are 3 N at 1.95 to 1.96 Å."}, "D": {"r2SCAN_energy_eV": 0.58, "is": "Co on a site of Ta, with a site of Ta empty 4.1 Å from its own. Nearest to the guest are 6 N at 2.11 to 2.56 Å."}, "E": {"r2SCAN_energy_eV": 1.63, "is": "Co 0.5 Å from a site of Ta, with a site of Ta empty 2.9 Å from its own. Nearest to the guest are 2 N at 1.99 Å, 2 N at 2.34 to 2.35 Å and 1 Ta at 2.41 Å."}}, "hops": [{"hop": 1, "between": ["A", "E"], "largest_moves": "Ta by 1.5 Å and Co by 0.5 Å", "r2SCAN_energies_along_it_eV": [0.0, 1.05, 2.0, 1.81, 1.63]}, {"hop": 2, "between": ["A", "A"], "largest_moves": "Ta by 2.7 Å", "r2SCAN_energies_along_it_eV": [0.0, 0.54, 2.09, 2.73, 2.83, 2.41, 1.05, 0.03], "is_the_highest": true}, {"hop": 3, "between": ["A", "A"], "largest_moves": "Co by 3.0 Å", "r2SCAN_energies_along_it_eV": [0.0, 0.26, 0.66, 1.31, 1.49, 1.0, 0.33, -0.01]}], "a_sequence_of_hops_that_repeats": [1, 1, 2, 3], "at_the_highest_saddle": "Nearest to the guest are 6 N at 2.25 to 2.29 Å and 2 Ta at 2.81 Å."}, "r2SCAN_as_relaxed_by_sites_in_the_supercell_eV": {"96": 2.83}, "structures": {"about": "The cells are the host's r²SCAN ones. The atoms are those within 4.5 Å of the guest, in Å from it, as r²SCAN relaxed them. The saddle needn't lie beside the lowest form.", "space_group": "P-6m2 (187)", "conventional_cell_ang": [[2.936, 0.0, 0.0], [-1.468, 2.543, 0.0], [0.0, 0.0, 2.885]], "supercell_ang": [[0.0, -10.171, 0.0], [-8.808, 5.085, 0.0], [0.0, 0.0, -11.538]], "lowest_form": ["Co 0.00 0.00 0.00", "N -1.49 -0.86 -1.46", "N -1.49 -0.86 1.46", "N 1.47 -0.86 -1.49", "N 1.47 -0.86 1.49", "N 0.06 1.78 1.44", "N 0.06 1.78 -1.44", "Ta 1.51 -2.35 0.00", "Ta 0.04 0.02 -2.82", "Ta 0.04 0.02 2.82", "Ta -2.88 0.00 0.00", "Ta -1.45 -2.51 0.00", "Ta -1.38 2.57 0.00", "Ta 1.53 2.55 0.00", "N -2.87 1.71 1.42", "N -2.87 1.71 -1.42", "N 0.04 -3.34 -1.43", "N 0.04 -3.34 1.43", "N 2.97 1.83 -1.47", "N 2.97 1.83 1.47", "Ta 2.98 0.03 -2.75", "Ta 2.98 0.03 2.75", "Ta -2.89 0.03 2.88", "Ta -2.89 0.03 -2.88", "Ta -1.44 -2.51 -2.88", "Ta -1.44 -2.51 2.88", "Ta 1.50 -2.50 -2.88", "Ta 1.50 -2.50 2.88", "Ta -1.41 2.57 2.88", "Ta -1.41 2.57 -2.88", "Ta 1.52 2.59 2.88", "Ta 1.52 2.59 -2.88"], "highest_saddle": ["Co 0.00 0.00 0.00", "N -1.43 -0.95 1.46", "N -1.43 -0.95 -1.46", "N 0.11 1.72 1.46", "N 0.11 1.72 -1.46", "N 1.47 -0.85 1.54", "N 1.47 -0.85 -1.54", "Ta -1.30 2.49 0.00", "Ta -2.81 -0.12 0.00", "Ta 0.07 -0.04 2.85", "Ta 0.07 -0.04 -2.85", "Ta 2.55 -1.35 0.00", "Ta -1.37 -2.61 0.00", "Ta 1.58 2.50 0.00", "N -2.76 1.60 1.46", "N -2.76 1.60 -1.46", "N -0.01 -3.47 1.48", "N -0.01 -3.47 -1.48", "N 3.00 1.75 1.48", "N 3.00 1.75 -1.48", "Ta -2.85 -0.06 2.89", "Ta -2.85 -0.06 -2.89", "Ta -1.38 2.50 2.89", "Ta -1.38 2.50 -2.89", "Ta 1.53 -2.59 2.81", "Ta 1.53 -2.59 -2.81", "Ta 3.01 -0.02 2.82", "Ta 3.01 -0.02 -2.82", "Ta -1.41 -2.60 2.88", "Ta -1.41 -2.60 -2.88", "Ta 1.55 2.52 2.88", "Ta 1.55 2.52 -2.88"]}, "warnings_in_any_run_including_those_set_aside": {"cutoff_below_recommended": "The cutoff of 420 eV is below the recommended 500 eV.", "changed_orbitals": "An atom's p, d or f electrons moved to other orbitals or atoms between two SCF runs.", "neb_electronic_states": "The barrier may be based on energies from two different electronic states.", "neb_end_point": "The last end point has a residual force of 0.0872 eV/Å, so the barrier from this end point is underestimated.", "band_order_not_read": "Two electronic states cross at the path's highest point.", "lost_moment": "An atom or the cell lost its initial magnetic moment.", "changed_spin": "The magnetic moment of an atom or the cell changed by 0.4 Bohr magnetons between two SCF runs."}, "run_times": ["a stretch of the search, which is many r²SCAN relaxations and elastic bands, in our DFT code, 7 runs (95 atoms): 1,911 to 7,224 s each on 16 vCPUs (AMD EPYC).", "r²SCAN single point, at the higher cutoff and on the finer mesh, in our DFT code, 4 runs (95 atoms): 599 to 772 s each on 16 vCPUs (AMD EPYC).", "r²SCAN single point, at the higher cutoff and on the finer mesh, in our DFT code, 3 runs (95 atoms): 400 to 692 s each on 32 vCPUs (AMD EPYC)."]}